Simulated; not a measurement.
{"film": "amorphous Zn₂SiO₄", "guest": "K", "charge": "+1", "method": "Plane-wave PAW DFT in our DFT code, at Γ, in fixed periodic cells with one added atom of the guest. Many starts were proposed by a learned potential, and r²SCAN found every structure here, with a cutoff of 330 eV, coarse grids and a held total spin. Energies are single points at those structures, with a free spin and the program's search for lower electronic states, in r²SCAN, r²SCAN+rVV10 and PBEsol at 570 eV, and in HSE06 and DD-PBE0 at 510 eV. (The cutoffs are smooth, and the program's warnings quote their upper ends, 10% higher.) Another method may prefer another site, spin or path than r²SCAN's. DD-PBE0 is PBE0 with 1/ε∞ of exact exchange, here 0.32. A full shell with a wide gap was tested for a magnetic state only in r²SCAN. There is no spin–orbit coupling, and no thermal or zero-point term. A cell's highest filled and lowest empty Kohn–Sham levels are given where they lie at the guest, shifted for its images, which can put them outside the gap.", "cells": "The film is modelled by 5 periodic cells, with no surface, which were chosen from 8 for a low energy and a wide gap. They were quenched from the melt, with springs to keep hot anions from pairing: 5 by the learned potential NEP89, under 1 GPa, at a median of about 8 K/ps. The learned potential PET-MAD-S 1.6 then annealed each briefly and kept whichever of 320 or more local disturbances lowered it, and r²SCAN+rVV10 relaxed it to zero stress. This record uses 2 of them.", "check_against_measurements": "This film and charge haven't been checked. In the method's main check, which it missed, singly charged ions' barriers in SiO₂ and As₂Se₃ were about a quarter too low. Six looser comparisons were from 56% too low to 31% too high, and four disputed or doubtful measurements were missed by factors of 2 to 9.", "known_errors": "Cells' barriers scatter by a median 21% of their mean. A missed chain leaves a barrier too high, and a missed site too low. Searched twice as hard from another seed, 11 barriers under 2.8 eV moved by a mean of 7% (37% at worst). Higher ones are usually too high: 11 moved by a mean of 12% (39% at worst), mostly downwards. The RPA, at r²SCAN's structures, differed from 113 full shells' barriers by a mean of 4%, and VASP's r²SCAN from 14 barriers by 1%. In cells four times as large, 9 barriers at charge +1 moved by a mean of 1.4%, and 3 other saddles weren't found again. Real films have rarer and deeper traps, and other defects, than a few small cells do.", "film_alone": {"atoms_in_a_cell": {"O": 64, "Si": 16, "Zn": 32}, "density_g_per_cm3": 4.56, "r²SCAN_permittivity_at_Γ_as_a_median_of_three_cells": {"static": 9.92, "optical": 3.15}, "gap_at_Γ_eV": {"r²SCAN": 2.85, "r²SCAN+rVV10": 2.79, "PBEsol": 2.27, "HSE06": 4.15, "DD-PBE0": 5.62}}, "definitions": "A cell's barrier is the highest top on the lowest chain of hops found that takes the guest from its lowest site to a site at least 10 Å away, and counts from the lowest site. The search, in r²SCAN, pulled the guest from the low sites in many directions, ran elastic bands between some of them, converged the saddles that mattered, and relaxed to both sides of each. The other methods were run only at the first site and r²SCAN's one or two highest tops, so they can miss their own highest. It's that atom's own barrier, with no field and no other defect. The charge is the whole cell's, and the barrier has no correction for its images. The film's strain energy is that of its atoms as they stand, with the guest taken away, over the untouched film. Its lasting change compares the last site with the first, each emptied and relaxed. Two of the film's atoms count as bonded up to 0.33 Å over their covalent radii's sum, unless both are Si, Ge, B or P and they share two or more N, O or C neighbours. A bond is listed as broken or made only if their distance also changes by over 0.5 Å, and a metal's contacts with metals, Si or Ge aren't listed.", "this_charge's_mean_energy_over_the_stablest_at_mid-gap_eV": {"r²SCAN": 0.0, "HSE06": 0.0}, "mean_barrier_eV": {"r²SCAN": 2.55, "r²SCAN+rVV10": 2.54, "PBEsol": 2.4, "HSE06": 2.62, "DD-PBE0": 2.68}, "methods_spread_percent_of_r²SCAN's": 11, "methods_agree_on_the_cells'_order": true, "rates": {"about": "log₁₀ of the rate a second of such a move, from each method's mean barrier, with an assumed prefactor of 10¹³ a second, no field, and the film and the charge unchanged. An error of 0.2 eV is 1.5 powers of ten at 400 °C.", "100 °C": {"r²SCAN": -21.4, "r²SCAN+rVV10": -21.3, "PBEsol": -19.4, "HSE06": -22.4, "DD-PBE0": -23.2, "r²SCAN's_slowest_and_fastest_cells": [-24.1, -18.6]}, "400 °C": {"r²SCAN": -6.1, "r²SCAN+rVV10": -6.0, "PBEsol": -5.0, "HSE06": -6.6, "DD-PBE0": -7.1, "r²SCAN's_slowest_and_fastest_cells": [-7.6, -4.5]}}, "by_cell": {"cell 1": {"search": "6 paths that a learned potential proposed, 190 pulls (4 of them drawing together atoms of the film that had lost a bond) and 9 bands met 98 sites and 30 converged saddles, in 8,454 force calls, of which the last 3,961 gained little or nothing.", "barrier_eV": {"r²SCAN": 2.75, "r²SCAN+rVV10": 2.75, "PBEsol": 2.63, "HSE06": 2.85, "DD-PBE0": 2.96, "RPA on r²SCAN's orbitals, at Γ only, with a screening cutoff of 400 eV": 2.9}, "r²SCAN": {"lowest_site": {"film's_bonds_changed": {"broken": {"Zn–O": 8, "Si–O": 1}, "made": {"Zn–O": 5, "Si–O": 1}}, "neighbours_Å": "O 2.44, O 2.61, O 2.61, O 2.69, O 2.72, O 2.85, O 3.06", "guest's_Bader_charge_e": 0.86, "cell's_moment_μB": 0, "film's_strain_energy_eV": 0.75, "atoms_within_3.6_Å_of_the_guest_xyz": "O 1.40 1.42 -1.40; O -2.52 0.22 0.65; O -0.29 -1.37 2.21; O 2.39 -1.09 0.59; O -1.17 0.63 -2.38; O 0.60 -2.78 -0.11; Zn -2.69 0.21 -1.35; Si 2.06 -2.17 -0.56; O -1.07 1.56 2.40; Si -2.29 1.69 1.30; Zn 1.71 -1.37 2.39; O 2.02 -1.54 -2.03; O -1.94 2.67 0.05; Zn 2.46 0.29 -2.53"}, "highest_top": {"distance_from_the_lowest_site_Å": 11.2, "film's_bonds_changed_since_then": {"broken": {"Zn–O": 16, "Si–O": 1}, "made": {"Zn–O": 20, "Si–O": 1}}, "neighbours_Å": "O 2.47, O 2.50, O 2.77, O 2.81, O 2.82, O 2.90, O 3.02, O 3.05, Zn 3.10", "guest's_Bader_charge_e": 0.84, "cell's_moment_μB": 0, "film's_strain_energy_eV": 2.78, "atoms_within_3.6_Å_of_the_guest_xyz": "O -2.47 -0.10 0.10; O 2.09 0.75 1.15; O -0.50 2.30 -1.45; O 0.92 -0.12 -2.66; O -1.31 -0.16 2.49; Zn -2.14 -1.56 -1.08; O 0.51 -2.53 1.32; O -0.46 2.75 1.16; O 2.69 -1.44 0.07; Zn 1.88 -1.40 2.02; Zn 0.94 1.81 -2.37; Si -2.70 -0.01 1.69; Zn 1.50 2.56 1.39; Si 3.27 0.12 0.23; O -0.70 -3.02 -1.08; Zn 1.23 -3.04 -0.52; O -1.67 -0.78 -2.79; Si -0.81 3.40 -0.28"}, "hops": [{"top_eV": 1.12, "neighbours_at_the_top_Å": "O 2.44, O 2.52, O 2.71, O 2.78, O 2.95, O 3.00, O 3.06, O 3.13, Zn 3.47", "next_site_eV": 0.46, "neighbours_there_Å": "O 2.57, O 2.76, O 2.77, O 2.79, O 2.80, O 3.01, O 3.05, O 3.19", "guest_moves_Å": 1.7, "film's_largest_move_Å": 2.6, "lesser_sites_passed": 3}, {"top_eV": 2.74, "neighbours_at_the_top_Å": "O 2.35, O 2.40, O 2.42, O 2.52, O 2.78, Zn 2.83, O 2.84, O 3.13", "next_site_eV": 1.58, "neighbours_there_Å": "O 2.56, O 2.58, O 2.59, O 2.59, O 2.75, O 2.79, O 2.79, Zn 2.85", "guest_moves_Å": 8.3, "film's_largest_move_Å": 0.9, "lesser_sites_passed": 3}, {"top_eV": 2.11, "neighbours_at_the_top_Å": "O 2.44, O 2.55, O 2.57, O 2.61, O 2.62, O 2.63, O 2.74, Zn 2.97, O 3.28", "next_site_eV": 1.36, "neighbours_there_Å": "O 2.52, O 2.61, O 2.62, O 2.66, O 2.72, O 2.73, O 2.75, Zn 2.84, O 3.21", "guest_moves_Å": 0.1, "film's_largest_move_Å": 1.3, "lesser_sites_passed": 5}, {"top_eV": 2.3, "neighbours_at_the_top_Å": "O 2.65, O 2.67, O 2.67, O 2.67, O 2.72, O 2.76, Zn 2.82, O 2.89, Zn 2.92, O 3.07, O 3.12, Zn 3.17", "next_site_eV": 1.58, "neighbours_there_Å": "O 2.40, O 2.49, O 2.64, O 2.69, O 2.96, O 3.04, O 3.28", "guest_moves_Å": 2.7, "film's_largest_move_Å": 2.3, "lesser_sites_passed": 3}, {"top_eV": 2.6, "neighbours_at_the_top_Å": "O 2.37, O 2.50, O 2.67, O 2.68, O 2.80, Zn 2.94, O 3.01, O 3.10", "next_site_eV": 1.68, "neighbours_there_Å": "O 2.41, O 2.49, O 2.58, O 2.80, O 2.81, O 2.93, O 3.22", "guest_moves_Å": 0.4, "film's_largest_move_Å": 2.2}, {"top_eV": 2.75, "neighbours_at_the_top_Å": "O 2.47, O 2.50, O 2.77, O 2.81, O 2.82, O 2.90, O 3.02, O 3.05, Zn 3.10", "next_site_eV": 1.47, "neighbours_there_Å": "O 2.39, O 2.40, O 2.49, O 2.55, O 2.89, O 3.12, O 3.24", "guest_moves_Å": 2.1, "film's_largest_move_Å": 2.3}], "film's_bonds_changed_at_the_end": {"broken": {"Zn–O": 21, "Si–O": 1}, "made": {"Zn–O": 21, "Si–O": 1}}, "lasting_change_in_the_film_eV": 0.03}}, "cell 2": {"search": "6 paths that a learned potential proposed, 185 pulls and 8 bands met 82 sites and 22 converged saddles, in 7,560 force calls, of which the last 3,738 gained little or nothing.", "barrier_eV": {"r²SCAN": 2.34, "r²SCAN+rVV10": 2.34, "PBEsol": 2.18, "HSE06": 2.39, "DD-PBE0": 2.4}, "r²SCAN": {"lowest_site": {"film's_bonds_changed": "none", "neighbours_Å": "O 2.59, O 2.60, O 2.63, O 2.63, O 2.72, O 2.74, O 2.80, Zn 2.85, Zn 2.95, O 2.97, O 3.08", "guest's_Bader_charge_e": 0.83, "cell's_moment_μB": 0, "film's_strain_energy_eV": 0.59, "atoms_within_3.6_Å_of_the_guest_xyz": "O -1.96 1.63 -0.45; O -0.32 -1.09 -2.33; O 1.22 1.78 1.50; O -0.17 -2.46 0.91; O -0.97 0.47 2.49; O 0.42 2.00 -1.82; O 2.03 -1.76 -0.80; Zn 0.28 -2.61 -1.12; Zn -0.41 -1.35 2.59; O 2.80 0.69 -0.68; Si -0.98 2.63 -1.25; O 1.94 -0.89 2.22; Si 0.14 1.65 2.70; Zn 2.83 0.69 1.28; Zn 0.68 0.36 -3.16; Si 2.99 -0.69 -1.56; Zn 2.27 2.54 -1.14"}, "highest_top": {"distance_from_the_lowest_site_Å": 2.6, "film's_bonds_changed_since_then": {"broken": {"Zn–O": 7}, "made": {"Zn–O": 7}}, "neighbours_Å": "O 2.40, O 2.46, O 2.47, O 2.49, O 2.60, O 2.73, Zn 2.84", "guest's_Bader_charge_e": 0.82, "cell's_moment_μB": 0, "film's_strain_energy_eV": 3.09, "atoms_within_3.6_Å_of_the_guest_xyz": "O 0.54 -0.16 2.33; O 2.34 0.72 -0.24; O -2.02 -0.40 -1.36; O 0.01 1.15 -2.21; O -1.79 -1.23 1.43; O 1.60 -1.77 -1.33; Zn 1.53 -0.14 -2.39; Si -0.74 -1.13 2.66; Si -1.52 0.55 -2.53; Zn -3.11 -0.32 0.18; Zn 2.74 0.19 1.56; O 2.50 -1.71 1.27; Zn 0.14 1.48 3.08; Si 2.49 -2.45 -0.16"}, "hops": [{"top_eV": 2.34, "neighbours_at_the_top_Å": "O 2.40, O 2.46, O 2.47, O 2.49, O 2.60, O 2.73, Zn 2.84", "next_site_eV": 0.93, "neighbours_there_Å": "O 2.44, O 2.56, O 2.63, O 2.66, O 2.74, O 2.86, O 2.90, O 3.22", "guest_moves_Å": 5.5, "film's_largest_move_Å": 2.4, "lesser_sites_passed": 1}, {"top_eV": 2.07, "neighbours_at_the_top_Å": "O 2.38, O 2.42, O 2.48, O 2.52, O 2.53, Zn 2.77, O 2.81", "next_site_eV": 1.83, "neighbours_there_Å": "O 2.42, O 2.44, O 2.45, O 2.51, O 2.61, O 2.70, Zn 2.71, O 2.83", "guest_moves_Å": 2.4, "film's_largest_move_Å": 2.4, "lesser_sites_passed": 1}, {"top_eV": 2.2, "neighbours_at_the_top_Å": "O 2.40, O 2.40, O 2.51, O 2.55, O 2.56, O 2.81, Zn 2.90", "next_site_eV": 1.28, "neighbours_there_Å": "O 2.52, O 2.54, O 2.60, O 2.64, O 2.72, O 2.73, O 2.80, Zn 2.81, O 2.88, Zn 2.92", "guest_moves_Å": 3.6, "film's_largest_move_Å": 1.0}, {"top_eV": 1.47, "neighbours_at_the_top_Å": "O 2.45, O 2.52, O 2.55, O 2.57, O 2.71, Si 2.76, Zn 2.79, O 2.86, O 2.92, O 3.18", "next_site_eV": 1.22, "neighbours_there_Å": "O 2.46, O 2.48, O 2.50, O 2.56, O 2.65, O 2.67, O 2.81, Zn 2.93", "guest_moves_Å": 1.9, "film's_largest_move_Å": 0.9}, {"top_eV": 1.62, "neighbours_at_the_top_Å": "O 2.36, O 2.40, O 2.48, O 2.58, O 2.70, O 2.77, O 2.78", "next_site_eV": 1.07, "neighbours_there_Å": "O 2.41, O 2.53, O 2.55, O 2.61, O 2.77, Zn 2.77, Zn 2.83, O 2.83, O 2.88, O 3.10", "guest_moves_Å": 2.5, "film's_largest_move_Å": 1.1, "lesser_sites_passed": 1}], "film's_bonds_changed_at_the_end": {"broken": {"Zn–O": 2}, "made": {"Zn–O": 2}}, "lasting_change_in_the_film_eV": 0.0}}}, "doubts": ["Some of these results are doubtful; see the notes after them."], "notes_on_the_results": {"doubts": ["In cell 1 the guest leaves the film damaged, so a lower way probably exists, which may be a collective one."]}, "run_times": ["further relaxations at one charge, in r²SCAN at the searches' cutoff, in our DFT code, 2 runs (113 atoms): 636 to 1,054 s each on 8 vCPUs (AMD EPYC).", "a stretch of the search for hops, in r²SCAN at the searches' cutoff, in our DFT code (113 atoms): 4,264 s on 8 vCPUs (AMD EPYC).", "searches for saddles and their ends with a learned potential, and not DFT, 4 runs (113 atoms): 577 to 684 s each on one shared H100.", "saddles from proposed paths, in r²SCAN at the searches' cutoff, in our DFT code, 2 runs (113 atoms): 2,496 to 3,074 s each on 8 vCPUs (AMD EPYC, AMD EPYC 9755).", "a stretch of the search for hops, in r²SCAN at the searches' cutoff, in our DFT code, 5 runs (113 atoms): 504 to 8,664 s each on 16 vCPUs (AMD EPYC, Intel Xeon).", "bands that could complete a lower chain, in r²SCAN at the searches' cutoff, in our DFT code (113 atoms): 23 s on one H100.", "single points in r²SCAN, with the search for lower states, in our DFT code, 7 runs (112 to 113 atoms): 185 to 992 s each on 8 vCPUs (AMD EPYC, AMD EPYC 9755, Intel Xeon).", "single points in r²SCAN, then r²SCAN+rVV10, then PBEsol, with the search for lower states, in our DFT code, 6 runs (113 atoms): 65 to 248 s each on 8 vCPUs (AMD EPYC, AMD EPYC 9755, Intel Xeon).", "single points in HSE06, then DD-PBE0, with the search for lower states, in our DFT code, 4 runs (113 atoms): 183 to 267 s each on 16 vCPUs (AMD EPYC 9755, Intel Xeon).", "relaxations of the film with the guest taken out, in r²SCAN at the searches' cutoff, in our DFT code, 2 runs (112 atoms): 620 to 875 s each on 4 vCPUs (Intel Xeon).", "single point with r²SCAN, then the RPA, in our DFT code, 3 runs (113 atoms): 34 to 40 s each on one H100.", "single points in HSE06, then DD-PBE0, with the search for lower states, in our DFT code, 2 runs (113 atoms): 15 s each on one H100."]}